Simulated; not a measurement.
{"formula": "Cs3KMg2F9", "space_group": "P-3m1", "property": "electric field gradients and quadrupole couplings", "method": {"name": "r²SCAN", "program": "dft", "known_error": "In our tests on 74 crystals, none a known magnet or with a U, 83 quadrupole couplings lay typically 10% from the measured ones, but small ones can be far off, and in four salts with nearly degenerate d orbitals Fe's Mössbauer splittings were mostly 1.6 to 3 times too large."}, "notes": ["The gradients are for atoms at rest. Vzz is the tensor's principal value of largest size. A coupling is the size of eQVzz/h, for the isotope's tabulated quadrupole moment Q (Stone, IAEA, INDC(NDS)-0833, 2021). A site's number counts its element's sites in the structure's order.", "The gradients are those of the magnetic state, whose order, uneven filling of the orbitals or slight distortion can give a site a gradient or an asymmetry that the structure's symmetry forbids. Where it makes a site's atoms differ, the largest is given. An NQR line leaves out the hyperfine field of that order, which would split it.", "The remaining notes are on the crystal's structure and ground state.", "r²SCAN can give a metal moments that are too large, or that the real one lacks, and can choose the wrong order."], "caution": "Some of these results are doubtful; see the notes after them.", "structure": {"cell": {"a": 6.146, "c": 7.771}, "sites": [["Cs", "1a", 0, 0, 0], ["Cs", "2d", "1/3", "2/3", 0.3412], ["K", "1b", 0, 0, 0.5], ["Mg", "2d", "1/3", "2/3", 0.8634], ["F", "3e", 0.5, 0, 0], ["F", "6i", 0.1865, 0.8135, 0.707]], "relaxed_in": "r²SCAN", "starting_structure": "a calculated one from the Alexandria database"}, "values": {"sites": {"Cs1": {"Vzz_1e21_V_per_m2": 11.1, "asymmetry": 0.0, "isotope": "133Cs", "quadrupole_coupling_size_MHz": 0.917, "highest_NQR_line_MHz": 0.196}, "Cs2": {"Vzz_1e21_V_per_m2": 0.39, "asymmetry": 0.0, "isotope": "133Cs", "quadrupole_coupling_size_MHz": 0.032, "highest_NQR_line_MHz": 0.007}, "K": {"Vzz_1e21_V_per_m2": -1.59, "asymmetry": 0.0, "isotope": "39K", "quadrupole_coupling_size_MHz": 2.32, "highest_NQR_line_MHz": 1.16}, "Mg": {"Vzz_1e21_V_per_m2": 0.19, "asymmetry": 0.0, "Vzz_axis": "along c", "isotope": "25Mg", "quadrupole_coupling_size_MHz": 0.896, "highest_NQR_line_MHz": 0.269}, "F1": {"Vzz_1e21_V_per_m2": 5.39, "asymmetry": 0.3}, "F2": {"Vzz_1e21_V_per_m2": 3.99, "asymmetry": 0.22}}}, "ground_state": {"method": "r²SCAN", "program": "dft", "energy_above_hull_meV_per_atom": 51, "magnetic_order": "ferromagnetic", "kind_of_order_is_decided_in_this_method": false}, "notes_on_the_results": {"notes": ["At Cs1, Cs2, K, F1 and F2, a coarser mesh of k-points may change the gradient by up to a quarter, or by 0.04 × 10²¹ V/m² where it is small.", "The remaining notes are on the crystal's structure and ground state.", "The magnetic order is undecided, since a rougher run with opposed spins, which are slight within the atomic spheres, ended near or below parallel spins and wasn't followed up.", "The ground state's Fermi level lies about 0.1 eV below a gap of about 7.9 eV, with 1 hole between them for every 15 atoms. The crystal's carriers and moments are those of holes in its anions' p bands. A functional without exact exchange spreads such holes too far, and so can a hybrid on the same symmetric structure. A real crystal would probably trap them, on single anions or in bonds between two, and not be a magnetic metal."]}, "run_times": {"this_property": ["r²SCAN single point with electric field gradients, 2 runs (15 atoms, spin-polarised): 33 s (448 k-points) and 61 s (864 k-points) on 16 vCPUs (Intel Xeon)."]}}